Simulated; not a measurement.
{"series": "Mg in place of Zn at the dislocations of ZnS", "what_changes": "the dislocation", "about": "These values are gathered from the members' own records, and the series may have further members that aren't given here. A pair of members is compared in the methods that have both. The methods disagree on it if two put it in opposite orders, each by more than any stated margin, and it's otherwise too close to tell if one is within that margin. Signs are counted likewise. A percentage is null where the mean size is within the margin. Agreement between methods doesn't show that they're right.", "quantities": [{"quantity": "the binding energy at the best place found, with the Fermi level at mid-gap unless a note says otherwise, in eV (positive for attraction)", "methods_and_checks": ["Plane-wave PAW DFT, on periodic arrays of dislocations 1 to 4 nm apart. r²SCAN relaxed the structures, and the other methods are single points. This kind of calculation missed its small check against measurements. In Si, r²SCAN binds neutral O 44% and neutral B 90% more strongly than measured, and neutral Au 53% more weakly, though measurements average over sites. A weaker check of sites, mostly against images of nitride alloys, passed with 9 of 10: in eight cases in GaN, AlN and diamond (four from one experiment) r²SCAN puts the solute on the observed side of the core, as its size alone would, and in GaN it picks the dislocation that gathers more Al, but not the one that gathers more Mg. Binding energies in other hosts, and the charge levels, are unchecked."], "members": [{"member": "30° Shockley partial (S core)", "r²SCAN": 0.19, "HSE06": 0.22, "dielectric-dependent r²SCAN hybrid": 0.19}, {"member": "30° Shockley partial (Zn core)", "r²SCAN": 0.09, "HSE06": 0.08, "dielectric-dependent r²SCAN hybrid": 0.09}, {"member": "perfect screw dislocation (shuffle set)", "r²SCAN": 0.32, "HSE06": 0.31, "dielectric-dependent r²SCAN hybrid": 0.31}], "agreement": {"margin": 0.03, "all methods": {"on_each_member's_sign": {"agree": 3, "disagree": 0}, "on_each_pair's_order": {"agree": 3, "disagree": 0}}, "HSE06 against r²SCAN": {"on_each_member's_sign": {"agree": 3, "disagree": 0}, "on_each_pair's_order": {"agree": 3, "disagree": 0}, "mean_difference": 0.00333, "mean_absolute_difference_as_percent_of_the_mean_size": 8.3, "mean_absolute_difference_in_changes_between_members_as_percent_of_their_mean_size": 17.4}, "dielectric-dependent r²SCAN hybrid against r²SCAN": {"on_each_member's_sign": {"agree": 3, "disagree": 0}, "on_each_pair's_order": {"agree": 3, "disagree": 0}, "mean_difference": -0.00333, "mean_absolute_difference_as_percent_of_the_mean_size": 1.7, "mean_absolute_difference_in_changes_between_members_as_percent_of_their_mean_size": 4.3}}}]}